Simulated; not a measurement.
{"series": "O going under IrSi(011)", "what_changes": "the coverage", "about": "These values are gathered from the members' own records, and the series may have further members that aren't given here. A pair of members is compared in the methods that have both. The methods disagree on it if two put it in opposite orders, each by more than any stated margin, and it's otherwise too close to tell if one is within that margin. Signs are counted likewise. A percentage is null where the mean size is within the margin. Agreement between methods doesn't show that they're right.", "quantities": [{"quantity": "the shallow state's energy over that on the face, in eV"}, {"quantity": "the deep state's energy over that on the face, in eV", "methods_and_checks": ["Plane-wave PAW DFT in VASP 6.6.1, with its usual datasets at 450 eV. rev-vdW-DF2 made the structures, from the proposals of the learned potential PET-MAD. RPBE, BEEF-vdW and r²SCAN+rVV10 are single points on those, with all lengths scaled to each one's own lattice. The face is an ideal one, in a small cell with no other defect, and energies are electronic unless they say otherwise. The shallow zone is the first 2 to 3 Å under the face, and the deep one the next as many. The values are for one atom going under, while any others stay on the face. Our check against measurements, mostly quoted ones, had only lone atoms in pure metals, with no halogen and only two on a lattice site. It added the interstitials' zero-point energies. For the deepest H's energy against the enthalpy of solution in the bulk, in 14 cases (H), rev-vdW-DF2 was off by a mean 0.11 eV (24% of their mean size), and by 21% in the changes between them, which met our mark. The first figure is 42% in RPBE, 52% in BEEF-vdW and 23% in r²SCAN+rVV10. For the face's state against the deepest, beside the enthalpy of segregation, in 15 cases (C, S, Si and H), rev-vdW-DF2 was off by a mean 0.29 eV (23% of their mean size), and by 56% in the changes between them, which missed our mark. The first figure is 25% in RPBE, 25% in BEEF-vdW and 30% in r²SCAN+rVV10. Those on a lattice site were off by 0.70 eV (50%) and 0.75 eV (79%), against measurements that we had marked beforehand as weak. For the barriers against measured ones, most of which are of diffusion in the bulk and were set beside the inner hop's, in 15 cases (C, H, N and O), rev-vdW-DF2 was off by a mean 0.24 eV (18% of their mean size), and by 34% in the changes between them, which missed our mark. The first figure is 17% in RPBE, 19% in BEEF-vdW and 19% in r²SCAN+rVV10."], "members": [{"member": "1.3 on each nm²", "note": "The deep state has a whole plane of the film shifted sideways by 0.3 Å, so its energy may depend on the slab's size.", "rev-vdW-DF2": 2.09, "RPBE": 2.34, "BEEF-vdW": 2.35, "r²SCAN+rVV10": 2.29}, {"member": "5.1 on each nm²", "note": "The layer has rebuilt the face, with one of the film's atoms 1.8 Å off its clean site. The film's sites are counted from that form, and other such forms may be lower. The state on the face isn't the lowest that was found. A structure with one of the film's atoms moved by over 1.5 Å lies 0.86 eV lower, in rev-vdW-DF2 on the structures' mesh, and such structures weren't sought for themselves. The shallow state has a whole plane of the film shifted sideways by 0.3 Å, so its energy may depend on the slab's size. The shallow state isn't the lowest that was found. A structure with a further guest on another site lies 0.53 eV lower, in rev-vdW-DF2 on the structures' mesh, and such structures weren't sought for themselves. The deep state has a whole plane of the film shifted sideways by 0.5 Å, so its energy may depend on the slab's size. The deep state isn't the lowest that was found. A structure with a further guest on another site lies 0.33 eV lower, in rev-vdW-DF2 on the structures' mesh, and such structures weren't sought for themselves. The top before the shallow state has a whole plane of the film shifted sideways by 0.5 Å, so its energy may depend on the slab's size. The top before the shallow state is mainly a motion of other atoms than the one that goes in, so its prefactors are rough. The top before the deep state has a whole plane of the film shifted sideways by 0.7 Å, so its energy may depend on the slab's size.", "rev-vdW-DF2": 1.81, "RPBE": 2.0, "BEEF-vdW": 1.98, "r²SCAN+rVV10": 1.9}], "agreement": {"margin": 0.05, "all methods": {"on_each_member's_sign": {"agree": 2, "disagree": 0}, "on_each_pair's_order": {"agree": 1, "disagree": 0}}, "RPBE against rev-vdW-DF2": {"on_each_member's_sign": {"agree": 2, "disagree": 0}, "on_each_pair's_order": {"agree": 1, "disagree": 0}, "mean_difference": 0.22, "mean_absolute_difference_as_percent_of_the_mean_size": 11.3, "mean_absolute_difference_in_changes_between_members_as_percent_of_their_mean_size": 21.4}, "BEEF-vdW against rev-vdW-DF2": {"on_each_member's_sign": {"agree": 2, "disagree": 0}, "on_each_pair's_order": {"agree": 1, "disagree": 0}, "mean_difference": 0.215, "mean_absolute_difference_as_percent_of_the_mean_size": 11.0, "mean_absolute_difference_in_changes_between_members_as_percent_of_their_mean_size": 32.1}, "r²SCAN+rVV10 against rev-vdW-DF2": {"on_each_member's_sign": {"agree": 2, "disagree": 0}, "on_each_pair's_order": {"agree": 1, "disagree": 0}, "mean_difference": 0.145, "mean_absolute_difference_as_percent_of_the_mean_size": 7.4, "mean_absolute_difference_in_changes_between_members_as_percent_of_their_mean_size": 39.3}}}, {"quantity": "the barrier from the face to the shallow state, in eV"}]}